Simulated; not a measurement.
{"formula": "Th3Ge2", "space_group": "P4/mbm", "property": "phonon spectrum", "method": {"name": "harmonic phonons by finite displacements in r²SCAN", "program": "The DFT code for the forces and phonopy 4.13 for the interpolation, with our own scripts for the force constants and sums", "known_error": "In our tests on crystals that r²SCAN makes metals without moments, the entropy at 298 K was typically 2% from the measured one and at worst 13% too low (13 crystals), the highest optical frequency at Γ, without any longitudinal shift, typically 4% and at worst 14% (14), and the zone's boundary wasn't tested."}, "notes": ["The force constants are from frozen waves at 7 distinct wavevectors, on a superlattice that is at least 16 Å across.", "The electrons are smeared by 0.15 eV, which weakens any anomaly that comes from the Fermi surface.", "The sums over the modes are given whether or not the crystal survives to each temperature, and leave out anharmonicity, thermal expansion and the electrons' part.", "The k-points can move a metal's low modes far: in our tests a denser mesh raised one by half in one metal, and made a large imaginary one real in another.", "An instability that the Fermi surface causes between the calculated wavevectors could be missed, as could a weak one to a uniform strain.", "The Debye temperature is that of a Debye spectrum with the same mean frequency, and can lie far from the usual one, which rests on the sound waves.", "The dispersion's lines are in the reciprocal axes of the conventional cell, and run from Γ up to the wave that doubles the primitive cell. A point with * is interpolated, which is least sure for the lowest branches, and can make a real mode imaginary.", "The vibrations are calculated without spin–orbit coupling, which can shift them with such heavy atoms."], "structure": {"cell": {"a": 8, "c": 4.16}, "sites": [["Th", "2a", 0, 0, 0], ["Th", "4h", 0.1769, 0.6769, 0.5], ["Ge", "4g", 0.3789, 0.8789, 0]], "relaxed_in": "r²SCAN", "starting_structure": "a measured one from the Crystallography Open Database"}, "values": {"has_imaginary_modes": false, "highest_frequency_cm-1": 172, "optical_frequencies_at_gamma_cm-1": [65, 66, 76, 79, 79, 80, 84, 84, 86, 92, 92, 98, 105, 105, 106, 144, 152, 152, 153, 153, 156, 156, 157, 157, 157, 170, 172], "frequencies_at_zone_boundary_cm-1": {"Z": [34, 57, 72, 72, 76, 76, 77, 77, 84, 84, 87, 88, 88, 92, 93, 93, 93, 110, 148, 148, 148, 156, 156, 159, 162, 163, 164, 164, 168, 169], "A": [38, 38, 82, 82, 83, 83, 85, 85, 85, 85, 86, 86, 86, 86, 93, 93, 100, 100, 146, 146, 156, 156, 159, 159, 160, 160, 162, 162, 169, 169], "X": [38, 38, 48, 48, 70, 70, 75, 75, 80, 80, 86, 86, 92, 92, 97, 97, 104, 104, 147, 147, 153, 153, 155, 155, 157, 157, 159, 159, 172, 172], "R": [45, 45, 76, 76, 78, 78, 84, 84, 85, 85, 88, 88, 89, 89, 90, 90, 101, 101, 149, 149, 153, 153, 160, 160, 161, 161, 161, 161, 169, 169], "M": [57, 57, 60, 60, 65, 65, 68, 68, 88, 88, 88, 88, 89, 89, 93, 93, 97, 97, 151, 151, 151, 151, 154, 154, 156, 156, 159, 159, 171, 171]}, "dispersion_cm-1": {"(ζ, 0, 0)": {"ζ = 0": [0, 0, 0, 65, 66, 76, 79, 79, 80, 84, 84, 86, 92, 92, 98, 105, 105, 106, 144, 152, 152, 153, 153, 156, 156, 157, 157, 157, 170, 172], "ζ = 1/4*": [18, 25, 38, 57, 64, 73, 77, 79, 82, 84, 85, 87, 89, 94, 97, 100, 103, 106, 144, 151, 152, 153, 155, 155, 156, 158, 158, 159, 171, 172], "ζ = 1/2": [38, 38, 48, 48, 70, 70, 75, 75, 80, 80, 86, 86, 92, 92, 97, 97, 104, 104, 147, 147, 153, 153, 155, 155, 157, 157, 159, 159, 172, 172]}, "(ζ, ζ, 0)": {"ζ = 0": [0, 0, 0, 65, 66, 76, 79, 79, 80, 84, 84, 86, 92, 92, 98, 105, 105, 106, 144, 152, 152, 153, 153, 156, 156, 157, 157, 157, 170, 172], "ζ = 1/4*": [33, 35, 49, 58, 66, 66, 74, 75, 82, 86, 86, 86, 90, 95, 95, 98, 100, 105, 145, 152, 152, 152, 154, 155, 156, 158, 158, 159, 171, 172], "ζ = 1/2": [57, 57, 60, 60, 65, 65, 68, 68, 88, 88, 88, 88, 89, 89, 93, 93, 97, 97, 151, 151, 151, 151, 154, 154, 156, 156, 159, 159, 171, 171]}, "(0, 0, ζ)": {"ζ = 0": [0, 0, 0, 65, 66, 76, 79, 79, 80, 84, 84, 86, 92, 92, 98, 105, 105, 106, 144, 152, 152, 153, 153, 156, 156, 157, 157, 157, 170, 172], "ζ = 1/4*": [48, 48, 52, 55, 71, 71, 80, 81, 81, 87, 88, 88, 89, 90, 90, 93, 103, 103, 153, 153, 153, 154, 155, 155, 158, 158, 160, 160, 169, 171], "ζ = 1/2": [34, 57, 72, 72, 76, 76, 77, 77, 84, 84, 87, 88, 88, 92, 93, 93, 93, 110, 148, 148, 148, 156, 156, 159, 162, 163, 164, 164, 168, 169]}}, "density_of_states": {"bin_width_cm-1": 10, "percent_of_modes": [0, 0, 1, 2, 4, 3, 4, 11, 16, 14, 5, 0, 0, 0, 4, 24, 9, 4]}, "mean_frequency_cm-1": 111, "mean_frequency_by_element_cm-1": {"Th": 85, "Ge": 149}, "debye_temperature_of_the_mean_frequency_K": 212, "widest_gap_cm-1": 34, "branch_groups": [{"branches": 18, "range_cm-1": [0, 110], "kinetic_energy_percent": {"Th": 93}}, {"branches": 12, "range_cm-1": [144, 172], "kinetic_energy_percent": {"Ge": 89, "Th": 11}}], "zero_point_energy_meV_per_atom": 20.6, "vibrational_free_energy_meV_per_atom": {"50 K": 19, "100 K": 13, "200 K": -14, "298 K": -54, "600 K": -218, "1000 K": -496}, "vibrational_entropy_J_per_K_mol_atoms": {"50 K": 6.7, "100 K": 18.1, "200 K": 33.4, "298 K": 42.9, "600 K": 60.1, "1000 K": 72.8}, "isochoric_heat_capacity_J_per_K_mol_atoms": {"50 K": 12.1, "100 K": 20.0, "200 K": 23.5, "298 K": 24.3, "600 K": 24.8, "1000 K": 24.9}, "isochoric_specific_heat_at_298_K_J_per_g_K": 0.144, "mean_on_site_force_constant_N_per_m": {"Th": 109, "Ge": 98}, "rms_displacement_along_one_axis_at_298_K_Å": {"Th": 0.08, "Ge": 0.082}, "rms_displacement_along_one_axis_at_0_K_Å": {"Th": 0.031, "Ge": 0.041}, "rms_displacement_by_axis_at_298_K_Å": {"Th": {"c": 0.088, "perpendicular to c": 0.076}, "Ge": {"c": 0.083, "perpendicular to c": 0.082}}}, "ground_state": {"method": "r²SCAN", "program": "dft", "energy_above_hull_meV_per_atom": 0, "magnetic_order": "none"}, "notes_on_the_results": {"notes": ["The zone's boundary is listed only where a wave doubles the cell. The softest mode there has 100% of its kinetic energy on Th, and moves the atoms mostly along c. Th moves furthest."]}, "run_times": {"this_property": ["r²SCAN single point (10 atoms, 432 k-points): 58 s on 4 vCPUs (Intel Xeon).", "r²SCAN single point, 33 runs: from 69 s (10 atoms, 432 k-points) to 12 min (20 atoms, 216 k-points) on 16 vCPUs (Intel Xeon), summing to 2.2 h.", "phonopy, phonon spectrum and thermal properties from given force constants (10 atoms): 2 s on 4 vCPUs (Intel Xeon).", "phonopy, phonon density of states from given force constants (10 atoms): 1 s on 4 vCPUs (Intel Xeon).", "phonopy, phonon dispersion from given force constants (10 atoms): 2 s on 4 vCPUs (Intel Xeon).", "Together these used 35 vCPU-hours."]}}